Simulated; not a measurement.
{"formula": "LiAl2(OH)6Cl", "space_group": "P6_3/mcm", "property": "dielectric response", "method": {"name": "r²SCAN perturbation theory for the field, and r²SCAN+rVV10 finite displacements for the vibrations, at 0 K", "program": "dft"}, "notes": ["Harmonic stretches of bonds to H lie several per cent above the real ones.", "Any group that turns in the real crystal, and would add to the static permittivity, is held here in one orientation.", "The indices and the reflectance, at normal incidence, hold well below the gap and above the vibrations, and the polarisability is by Clausius and Mossotti's relation. A single permittivity is a mean over directions, and the single index and the reflectance follow from the mean electronic permittivity. The principal indices are listed lowest first, and the birefringence is their spread.", "Tensors have x along a and y in the plane of a and b, and a Born tensor is that of the atom at its site's listed position, with a row for each direction of the field.", "The listed frequencies are harmonic, at Γ and transverse, with each degenerate set given once. Stability away from Γ wasn't calculated.", "The remaining notes are on the crystal's structure and ground state.", "The gap in r²SCAN+rVV10 is typically 20 to 30% too narrow, by our tests."], "caution": "Some of these results are doubtful; see the notes after them.", "values": {"static_permittivity": 6.74, "electronic_permittivity": 2.37, "ionic_permittivity": 4.37, "refractive_index": 1.54, "principal_refractive_indices": [1.523, 1.523, 1.568], "birefringence": 0.045, "reflectance_below_the_gap": 0.045, "electronic_polarisability_Å3_per_formula_unit": 11.8, "static_permittivity_tensor": [[7.9, 0, 0], [0, 7.9, 0], [0, 0, 4.41]], "electronic_permittivity_tensor": [[2.32, 0, 0], [0, 2.32, 0], [0, 0, 2.46]], "born_charges_e": [{"site": "Li", "mean": 1.03, "tensor": [[1.08, 0, 0], [0, 1.08, 0], [0, 0, 0.94]]}, {"site": "Al", "mean": 2.84, "tensor": [[3.02, 0, 0], [0, 3.02, 0], [0, 0, 2.47]]}, {"site": "O", "mean": -1.46, "tensor": [[-1.39, 0, 0.32], [0, -1.55, 0], [0.27, 0, -1.44]]}, {"site": "H", "mean": 0.54, "tensor": [[0.6, 0, -0.33], [0, 0.31, 0], [-0.31, 0, 0.71]]}, {"site": "Cl", "mean": -1.2, "tensor": [[-1.03, 0, 0], [0, -1.03, 0], [0, 0, -1.54]]}], "infrared_active_frequencies_cm-1": [87, 179, 224, 296, 355, 395, 463, 548, 569, 678, 730, 948, 3633, 3642], "permittivity_that_each_adds": [1.32, 0.4, 0.01, 0.05, 1.37, 0.12, 0.0, 0.06, 0.75, 0.03, 0.13, 0.09, 0.01, 0.03], "other_optical_frequencies_cm-1": [35, 81, 93, 196, 234, 259, 259, 265, 266, 298, 354, 354, 355, 395, 417, 417, 462, 470, 471, 537, 537, 546, 547, 547, 569, 572, 573, 611, 615, 644, 644, 661, 723, 740, 792, 929, 932, 944, 955, 961, 964, 969, 3630, 3633, 3636, 3708, 3710, 3715], "highest_polar_longitudinal_frequency_cm-1": 3713}, "structure": {"cell": {"a": 5.077, "c": 14.2}, "sites": [["Li", "2b", 0, 0, 0], ["Al", "4d", "1/3", "2/3", 0], ["O", "12k", 0.3656, 0, 0.0684], ["H", "12k", 0.3119, 0, 0.1338], ["Cl", "2a", 0, 0, 0.25]], "relaxed_in": "r²SCAN+rVV10", "starting_structure": "a calculated one from the Materials Project"}, "ground_state": {"method": "r²SCAN+rVV10", "program": "dft", "energy_above_hull_meV_per_atom": 0, "magnetic_order": "none"}, "notes_on_the_results": {"notes": ["Of the 4.37 that the ions add to the mean permittivity, 1.37 comes from the vibration at 355 cm⁻¹ (kinetic energy 73% O, 13% Al and 10% Li), 1.32 from that at 87 cm⁻¹ (82% Cl and 10% O) and 0.75 from that at 569 cm⁻¹ (75% H and 20% O). The polar vibrations' mean frequency, weighted by what each adds and taken over inverse squares, is 148 cm⁻¹.", "The lowest optical vibration's kinetic energy is 58% O and 34% Al, and the highest one's 94% H.", "The lowest vibration at Γ, at 35 cm⁻¹, is too near zero to tell whether the crystal would distort.", "The structure's symmetry forbids piezoelectricity."], "on_the_method": {"known_error": "In our tests against measurements, in r²SCAN, electronic permittivities of main-group and closed-shell compounds were typically 4% too high (65 crystals), and static ones under 20 were 4% off (85, mostly measured at room temperature), but no tested crystal was molecular or hydrogen-bonded."}}, "run_times": {"this_property": ["r²SCAN+rVV10 finite-difference Γ-point phonons with their ground state (32 atoms, 50 k-points): 74 s on 16 vCPUs (AMD EPYC).", "r²SCAN DFPT permittivity and Born charges with their ground state (32 atoms, 50 k-points, further k-points of its own for the field's response): 15 s on 16 vCPUs (AMD EPYC).", "Together these used 24 vCPU-minutes."]}}